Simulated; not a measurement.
{"formula": "Na2CaEuF8", "space_group": "I-4m2", "property": "band gap", "method": {"name": "HSE06, without phonons or spin–orbit coupling", "program": "dft", "known_error": "We have no test on trivalent europium, whose empty 4f level may set the gap, and in our tests on three chalcogenides of divalent europium, whose gaps start from 4f levels, HSE06 was 1 to 1.5 eV narrower than the measured gap."}, "notes": ["The least direct gap is taken within one spin.", "HSE06 with spin–orbit coupling isn't set up here for magnets.", "Spin–orbit coupling, which is left out, splits a partly filled f shell, and may change this gap markedly.", "Coordinates of k are in the reciprocal axes of the conventional cell.", "The remaining notes are on the crystal's structure and ground state.", "r²SCAN puts Eu's filled 4f levels too high, which narrows the gap of a compound of divalent Eu or closes it, and its volume can be 5% too small. It also binds trivalent Eu too weakly, by about 0.6 eV for each Eu atom beyond its usual error, in our test against measurement.", "r²SCAN can choose the wrong magnetic order, or give one to a crystal that really has none."], "caution": "The crystal's structure or ground state is in some doubt; see the notes after the results.", "values": {"band_gap_eV": 0.57, "gap_type": "indirect", "valence_top_at": "Γ", "conduction_bottom_at": "zone-boundary point k = (0.5, 0.5, 0)", "least_direct_gap_eV": 0.73, "least_direct_gap_at": "zone-boundary point k = (0.5, 0.5, 0)", "band_gap_with_spin_orbit_eV": null}, "structure": {"cell": {"a": 5.408, "c": 10.847}, "sites": [["Na", "2a", 0, 0, 0], ["Na", "2c", 0, 0.5, 0.25], ["Ca", "2b", 0, 0, 0.5], ["Eu", "2d", 0, 0.5, 0.75], ["F", "16j", 0.2355, 0.2576, 0.628]], "relaxed_in": "r²SCAN", "starting_structure": "a calculated one from the Alexandria database"}, "ground_state": {"method": "r²SCAN", "program": "dft", "energy_above_hull_meV_per_atom": 6, "band_gap_eV": 0.07, "magnetic_order": "ferromagnetic", "kind_of_order_is_decided_in_this_method": false}, "notes_on_the_results": {"notes": ["Both edges belong to the majority spin.", "The remaining notes are on the crystal's structure and ground state.", "Its Eu has a moment of about 6 μB, which marks it as trivalent, or nearly so. The real trivalent ion has no moment in its ground state, since its orbital moment, which is left out here, cancels its spin. r²SCAN also puts its one empty majority-spin 4f level at or just above the Fermi level, which closes any real gap or makes it far too narrow.", "The magnetic order is undecided, since the lowest states are too close to rank with confidence.", "A distortion to a lower symmetry strains the crystal by up to 0.3% and shifts atoms by up to 0.04 Å, which is averaged out in the structure that is given."]}, "run_times": {"this_property": ["HSE06 single point with band energies, 3 runs (12 atoms, 4×4×4 k-mesh, spin-polarised): from 60 s (bands at 1 k-point) to 64 s (bands at 4 k-points) on 16 vCPUs (Intel Xeon), summing to 3.1 min.", "PBEsol+U single point, 2 runs (12 atoms, 16 k-points, spin-polarised): 9 to 11 s each on 4 vCPUs (Intel Xeon).", "PBEsol+U search for the lowest filling of the orbitals (12 atoms, 16 k-points, spin-polarised, light settings): 40 s on 4 vCPUs (Intel Xeon).", "Together these used 54 vCPU-minutes."]}}